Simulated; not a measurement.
{"formula": "Hg2PuO5", "space_group": "C2/c", "property": "electric field gradients and quadrupole couplings", "method": {"name": "r²SCAN", "program": "dft", "known_error": "These runs use the DFT code's usual PAW data, as the ground state did."}, "notes": ["The gradients are for atoms at rest. Vzz is the tensor's principal value of largest size. A coupling is the size of eQVzz/h, for the isotope's tabulated quadrupole moment Q (Stone, IAEA, INDC(NDS)-0833, 2021). A site's number counts its element's sites in the structure's order.", "Spin–orbit coupling is left out, which can move the gradients at and beside Hg and Pu. In our tests it moved some heavy elements' by next to nothing, and Bi's in Bi₂Se₃ by over half.", "We haven't compared a gradient at Hg with measurement, so the known error doesn't cover it.", "The gradients are those of the magnetic state, whose order, uneven filling of the orbitals or slight distortion can give a site a gradient or an asymmetry that the structure's symmetry forbids. Where it makes a site's atoms differ, the largest is given. An NQR line leaves out the hyperfine field of that order, which would split it.", "The remaining notes are on the crystal's structure and ground state.", "A partly filled 5f shell has several states in r²SCAN, and a calculation can end in one that is up to 0.1 eV per atom above the lowest, with another gap and another ranking of the magnetic orders.", "r²SCAN puts the filled 5f levels of plutonium too high and the empty ones too low, so the real gap may be much wider than r²SCAN's, as it was by 1.5 to 2 eV in our tests of three dioxides.", "r²SCAN can choose the wrong magnetic order, or give one to a crystal that really has none."], "caution": "The crystal's structure or ground state is in some doubt; see the notes after the results.", "values": {"sites": {"Hg": {"Vzz_1e21_V_per_m2": -47.9, "asymmetry": 0.35, "Vzz_axis": "at 13° to its shortest bond (to O)", "isotope": "201Hg", "quadrupole_coupling_size_MHz": 448, "highest_NQR_line_MHz": 229}, "Pu": {"Vzz_1e21_V_per_m2": null}, "O1": {"Vzz_1e21_V_per_m2": 9.99, "asymmetry": 0.1, "isotope": "17O", "quadrupole_coupling_size_MHz": 6.18, "highest_NQR_line_MHz": 1.85}, "O2": {"Vzz_1e21_V_per_m2": 4.52, "asymmetry": 0.45, "isotope": "17O", "quadrupole_coupling_size_MHz": 2.8, "highest_NQR_line_MHz": 0.809}, "O3": {"Vzz_1e21_V_per_m2": 8.94, "asymmetry": 0.24, "isotope": "17O", "quadrupole_coupling_size_MHz": 5.53, "highest_NQR_line_MHz": 1.64}}}, "structure": {"cell": {"a": 12.223, "b": 5.059, "c": 8.562, "beta": 108.41}, "sites": [["Hg", "8f", 0.1674, 0.3876, 0.3073], ["Pu", "4a", 0, 0, 0], ["O", "4e", 0, 0.2263, 0.25], ["O", "8f", 0.0819, 0.2671, 0.9551], ["O", "8f", 0.1603, 0.1728, 0.6443]], "relaxed_in": "r²SCAN", "starting_structure": "a calculated one from the Alexandria database"}, "ground_state": {"method": "r²SCAN", "program": "dft", "energy_above_hull_meV_per_atom": 82, "magnetic_order": "ferromagnetic"}, "notes_on_the_results": {"notes": ["In 10²¹ V/m², Vzz comes out as +105 (asymmetry 0.53) at Pu. That isn't given as a value, since the f shell may be partly filled, and this calculation can't be relied on for which of its orbitals are filled.", "The remaining notes are on the crystal's structure and ground state.", "The ground state's moments on plutonium are the spins alone, without the orbital moments that spin–orbit coupling brings. The real moments on plutonium, and their order, may be quite different, or they may vanish."]}, "run_times": {"this_property": ["r²SCAN single point with electric field gradients (16 atoms, 240 k-points, spin-polarised): 40 s on 16 vCPUs (Intel Xeon)."]}}